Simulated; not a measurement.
{"material": "Pd(001) on ZrO₂(210) (polar orthorhombic hafnia structure)", "family": "metal films on oxides and halides", "design": {"metal": "Pd(001)", "substrate": "o-ZrO2(210)"}, "interface": "Pd(001) on ZrO₂(210) (polar orthorhombic hafnia structure)", "metal_structure": "fcc", "model": "A clean film on a clean face, at 0 K. It is strained to a common cell with at least six of its atoms to a layer, and never to a smaller one or a multiple of that, even where the two lattices match, so it usually meets the face at many different sites. The work of adhesion is the work to part them, or twice the metal's surface energy if that is less. The contact angle follows from it by the Young–Dupré equation.", "method": "r²SCAN+rVV10 with PAW at 450 eV, in the DFT code. The learned potential PET-MAD searched for the face's reconstruction and the film's placing, and DFT relaxed the lowest that it found, with the ceramic's lower half held and the film's outer layers rigid. There is no dipole correction. Each material's crystal and surface energy, and an insulator's band edges, were calculated once beforehand, and aren't among this design's timed runs.", "check_against_measurements": {"summary": "The work of adhesion was compared with published wetting, mostly read at second hand (Harding 1970, Ogino 1973, Li 1992, Gladkikh 2015, and others). Nearly all is of liquid drops, whose works were divided by 0.78, the median ratio of the liquids' measured tensions to the calculated surface energies. On 46 pairs, changes were 0.73 J/m² off, against 0.84 for predicting none, but changes of substrate alone were no better than predicting none, and Fe, Co and Ni on silica came out about 1 J/m² too low. So the least change is supported only for a change of metal. A single contact angle, fitted to all pairs, does better, at 0.60. Pairs that reacted in the laboratory were left out, though some are allowed here, such as Ti on MgO. The angle was not scored, and the height and the barrier are unchecked. Three pairs that were found later, on Y₂O₃ and BaTiO₃, were missed by 0.4 to 0.6 J/m², and leave those figures nearly as they are. Only 16 of the listed crystals were compared, so the rest are unchecked, as are films of Sb, Bi and compounds.", "properties": {"work of adhesion": {"bar": "missed, with an error in a change of 0.73 J/m² where at most 0.45 was allowed, and 73% of signs right where 80% were needed", "least_change_taken_as_resolved": "0.8 J/m²"}}, "failed": {"a work of adhesion's change between two substrates": "an error in a change of 0.68 J/m², against a bar of 0.45 and 0.60 for predicting no change"}}, "warnings": ["To fit the cell, the film is strained by over 7% in one direction, far more than a thick film would hold. The work to part is that strained film's, while the metal's surface energy, which sets the contact angle and caps the work of adhesion, is the unstrained one."], "caution": "Some of these results are doubtful; see the notes after them.", "work_of_adhesion_J_per_m2": 1.45, "work_to_part_J_per_m2": 1.45, "work_to_part_before_sides_relax_J_per_m2": 1.9, "work_to_part_by_PET_MAD_J_per_m2": 1.02, "given_back_as_sides_relax_J_per_m2": {"film": 0.13, "ceramic": 0.32}, "contact_angle_degrees": 108, "metal_surface_energy_J_per_m2": 2.1, "ceramic_surface_energy_mean_of_both_faces_J_per_m2": 1.75, "first_layer_above_highest_ceramic_atom_angstrom": 1.95, "first_layer_to_nearest_ceramic_atom": {"Pd–O": {"least_angstrom": 2.01, "mean_angstrom": 2.72, "film_atoms": 8, "film_atoms_near_the_least": 3, "near_means_within_angstrom": 0.35}, "Pd–Zr": {"least_angstrom": 2.76, "mean_angstrom": 3.13, "film_atoms": 8, "film_atoms_near_the_least": 6, "near_means_within_angstrom": 0.35}}, "in_the_top_angstrom_of_a_cell_of_the_bare_face": "4 O and 2 Zr", "area_angstrom2": 58.0, "film_principal_strains": [0.0369, -0.0762], "angle_as_laid_between_film_shortest_in_plane_bond_and_face_shortest_repeat_degrees": 0.0, "k_mesh": [5, 2, 1], "electron_barrier_with_HSE06_edges_eV": 2.7, "ceramic_HSE06_gap_on_its_mesh_eV": 5.52, "barrier_range_over_the_middle_atoms_eV": 0.97, "barrier_definition": "The bulk's HSE06 conduction edge, lined up on the electrostatic potential at the slab's middle atoms, less the slab's r²SCAN+rVV10 Fermi level. The range is the span of those atoms' line-ups. That span is between single sites of a thin, relaxed slab, and isn't the mean's error. In 173 test designs the innermost atoms alone moved the mean by at most about 0.25 eV.", "bulk_HSE06_and_r2SCAN_edges_seconds_on_16_CPUs": 137, "crystals": ["ZrO₂ is indexed in Pca21, with a = 5.271 Å, b = 5.061 Å, c = 5.084 Å, as DFT relaxed it. It started from the Materials Project's entry mp-556605, which PET-MAD relaxed first."], "structure_relaxed_by_PET_MAD": {"cell_angstrom": [[0.0, 5.084, 0.0], [-11.413, 0.0, 0.0], [0.0, 0.0, 27.853]], "elements": ["O", "Zr", "Zr", "O", "O", "O", "O", "O", "O", "Zr", "Zr", "O", "O", "Zr", "Zr", "O", "O", "O", "O", "O", "O", "Zr", "Zr", "O", "O", "Zr", "Zr", "O", "O", "O", "O", "O", "O", "Zr", "Zr", "O", "O", "Zr", "Zr", "O", "O", "O", "O", "O", "O", "Zr", "Zr", "O", "Pd", "Pd", "Pd", "Pd", "Pd", "Pd", "Pd", "Pd", "Pd", "Pd", "Pd", "Pd", "Pd", "Pd", "Pd", "Pd", "Pd", "Pd", "Pd", "Pd", "Pd", "Pd", "Pd", "Pd", "Pd", "Pd", "Pd", "Pd", "Pd", "Pd", "Pd", "Pd"], "positions_angstrom": [[-1.14, 0.905, 5.537], [-11.19, 2.089, 6.309], [-5.427, 0.148, 6.143], [-6.975, 1.186, 5.5], [-3.834, 1.357, 6.306], [-3.708, 3.948, 6.546], [-9.582, 0.937, 6.485], [-9.53, 3.463, 6.622], [-6.193, 3.498, 6.89], [-7.883, 2.297, 6.917], [-2.206, 0.11, 7.046], [-0.918, 3.475, 7.254], [-5.745, 0.954, 7.963], [-4.341, 2.63, 7.973], [-9.827, 4.919, 8.22], [-0.275, 0.998, 8.043], [-8.247, 1.211, 8.626], [-8.144, 3.771, 8.846], [-2.832, 1.285, 8.72], [-2.765, 3.809, 9.026], [-10.61, 3.28, 9.332], [-1.084, 2.549, 9.271], [-6.64, 0.007, 9.559], [-5.507, 3.253, 9.575], [-10.068, 0.714, 10.305], [-8.91, 2.486, 10.366], [-3.016, 0.039, 10.611], [-4.899, 0.79, 10.568], [-1.336, 1.261, 10.867], [-1.26, 3.819, 11.184], [-7.371, 1.22, 11.09], [-7.265, 3.755, 11.34], [-3.818, 3.556, 11.856], [-5.614, 2.462, 11.684], [-11.117, -0.012, 11.91], [-9.911, 3.317, 11.939], [-3.137, 0.905, 12.647], [-1.881, 2.58, 12.767], [-7.528, 4.944, 12.972], [-9.341, 0.808, 13.006], [-5.898, 1.044, 13.236], [-5.881, 3.603, 13.543], [-0.407, 1.305, 13.288], [-0.305, 3.805, 13.726], [-8.45, 3.551, 14.188], [-10.148, 2.486, 13.885], [-4.303, 4.807, 13.79], [-2.993, 3.292, 14.281], [-16.183, 6.217, 16.333], [-13.346, 6.356, 16.336], [-10.483, 6.398, 16.41], [-19.045, 6.324, 16.343], [-17.436, 8.772, 15.976], [-14.52, 8.907, 16.2], [-11.736, 8.991, 15.952], [-20.226, 8.922, 16.155], [-17.706, 7.558, 18.368], [-14.892, 7.565, 18.416], [-12.021, 7.636, 18.347], [-9.14, 7.6, 18.423], [-17.726, 5.009, 18.335], [-14.864, 5.033, 18.418], [-12.027, 5.079, 18.35], [-9.176, 5.057, 18.4], [-16.3, 6.322, 20.408], [-13.447, 6.322, 20.408], [-10.594, 6.322, 20.408], [-19.154, 6.322, 20.408], [-16.3, 8.864, 20.408], [-13.447, 8.864, 20.408], [-10.594, 8.864, 20.408], [-19.154, 8.864, 20.408], [-17.727, 7.593, 22.353], [-14.874, 7.593, 22.353], [-12.02, 7.593, 22.353], [-9.167, 7.593, 22.353], [-17.727, 5.05, 22.353], [-14.874, 5.05, 22.353], [-12.02, 5.05, 22.353], [-9.167, 5.05, 22.353]]}, "structure_relaxed_by_DFT": {"cell_angstrom": [[0.0, 5.084, 0.0], [-11.413, 0.0, 0.0], [0.0, 0.0, 27.853]], "elements": ["O", "Zr", "Zr", "O", "O", "O", "O", "O", "O", "Zr", "Zr", "O", "O", "Zr", "Zr", "O", "O", "O", "O", "O", "O", "Zr", "Zr", "O", "O", "Zr", "Zr", "O", "O", "O", "O", "O", "O", "Zr", "Zr", "O", "O", "Zr", "Zr", "O", "O", "O", "O", "O", "O", "Zr", "Zr", "O", "Pd", "Pd", "Pd", "Pd", "Pd", "Pd", "Pd", "Pd", "Pd", "Pd", "Pd", "Pd", "Pd", "Pd", "Pd", "Pd", "Pd", "Pd", "Pd", "Pd", "Pd", "Pd", "Pd", "Pd", "Pd", "Pd", "Pd", "Pd", "Pd", "Pd", "Pd", "Pd"], "positions_angstrom": [[-1.14, 0.905, 5.537], [-11.19, 2.089, 6.309], [-5.427, 0.148, 6.143], [-6.975, 1.186, 5.5], [-3.834, 1.357, 6.306], [-3.708, 3.948, 6.546], [-9.582, 0.937, 6.485], [-9.53, 3.463, 6.622], [-6.193, 3.498, 6.89], [-7.883, 2.297, 6.917], [-2.206, 0.11, 7.046], [-0.918, 3.475, 7.254], [-5.745, 0.954, 7.963], [-4.341, 2.63, 7.973], [-9.827, 4.919, 8.22], [-0.275, 0.998, 8.043], [-8.247, 1.211, 8.626], [-8.144, 3.771, 8.846], [-2.832, 1.285, 8.72], [-2.765, 3.809, 9.026], [-10.61, 3.28, 9.332], [-1.084, 2.549, 9.271], [-6.64, 0.007, 9.559], [-5.507, 3.253, 9.575], [-10.072, 0.712, 10.293], [-8.912, 2.485, 10.359], [-3.01, 0.044, 10.604], [-4.903, 0.78, 10.561], [-1.334, 1.266, 10.865], [-1.257, 3.823, 11.172], [-7.374, 1.221, 11.087], [-7.274, 3.759, 11.322], [-3.817, 3.553, 11.834], [-5.618, 2.459, 11.67], [-11.107, -0.02, 11.901], [-9.921, 3.304, 11.929], [-3.147, 0.909, 12.624], [-1.881, 2.571, 12.742], [-7.531, 4.936, 12.962], [-9.345, 0.798, 12.992], [-5.892, 1.033, 13.217], [-5.885, 3.588, 13.506], [-0.413, 1.29, 13.278], [-0.303, 3.793, 13.717], [-8.457, 3.534, 14.147], [-10.157, 2.465, 13.885], [-4.304, 4.787, 13.75], [-2.988, 3.29, 14.247], [-16.146, 6.264, 16.303], [-13.308, 6.383, 16.365], [-10.443, 6.407, 16.384], [-19.007, 6.357, 16.333], [-17.417, 8.827, 15.943], [-14.514, 8.959, 16.164], [-11.732, 9.024, 15.928], [-20.199, 8.96, 16.118], [-17.646, 7.572, 18.346], [-14.832, 7.578, 18.393], [-11.954, 7.63, 18.335], [-9.085, 7.601, 18.391], [-17.67, 5.017, 18.298], [-14.813, 5.046, 18.386], [-11.964, 5.067, 18.327], [-9.108, 5.057, 18.374], [-16.244, 6.316, 20.352], [-13.391, 6.316, 20.352], [-10.538, 6.316, 20.352], [-19.097, 6.316, 20.352], [-16.244, 8.858, 20.352], [-13.391, 8.858, 20.352], [-10.538, 8.858, 20.352], [-19.097, 8.858, 20.352], [-17.671, 7.587, 22.298], [-14.818, 7.587, 22.298], [-11.964, 7.587, 22.298], [-9.111, 7.587, 22.298], [-17.671, 5.045, 22.298], [-14.818, 5.045, 22.298], [-11.964, 5.045, 22.298], [-9.111, 5.045, 22.298]]}, "notes_on_the_results": {"warnings": ["The first layer's atoms have moved sideways against one another by 0.6 Å in rms, so that layer has turned or rearranged under the rest of the film, and the results are for that structure. In PET-MAD this placing takes 1.02 J/m² to part, against a median of 1.00 for all 16.", "Relaxed from where they part, the two sides would give 1.53 J/m². The work to part is less, since a side lies lower when it's relaxed as it was first made."]}, "run_times": ["search of a film's placings with PET-MAD (80 atoms): 100 s on 16 vCPUs (AMD EPYC).", "r²SCAN+rVV10 relaxation of a slab, 5 runs (32 to 80 atoms): 51 to 214 s each on 16 vCPUs (AMD EPYC, Intel Xeon).", "r²SCAN+rVV10 levels of a slab (80 atoms): 39 s on 16 vCPUs (AMD EPYC)."]}